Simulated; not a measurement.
{"formula": "TlInSe2", "space_group": "I4/mcm", "property": "relaxed structure and ground state", "method": {"name": "r²SCAN0", "program": "dft", "in_general": "The crystal is relaxed with density functional theory in a plane-wave PAW code, using r²SCAN0, a hybrid of r²SCAN with a quarter of exact exchange, with spin. DFT starts from a learned potential's guess (PET-MAD or PET-OMat) where that lies near the starting structure, and from the starting structure too where the guess goes far. A few collinear magnetic orders are tried wherever a moment survives, and the relaxation keeps the starting symmetry unless such an order lowers it. All this is at 0 K, for perfectly ordered crystals, without zero-point energy, spin–orbit coupling, a Hubbard U or long-range dispersion forces. Here r²SCAN relaxes each crystal first and searches its magnetic orders. r²SCAN0 then relaxes it again on a coarser k-mesh, and its energy is corrected to the usual mesh by the change that r²SCAN shows between the two. In HSE06, where we tested it, that leaves an error of about 2 meV per atom in an insulator, and up to 20 in a metal. Where both functionals give a crystal no moments and a gap of over 0.15 eV, and r²SCAN shows that the coarser mesh displaces its structure, that is corrected in the same way.", "caveats": ["Spin–orbit coupling, which is left out, may narrow this gap. In our tests on 202 insulators with thallium, pooled over methods from PBE and r²SCAN to hybrids and G₀W₀, it took 0.15 eV off the gap in the median, and up to 1.0."]}, "structure": {"cell": {"a": 8.163, "c": 6.876}, "sites": [["Tl", "4a", 0, 0, 0.25], ["In", "4b", 0, 0.5, 0.25], ["Se", "8h", 0.1694, 0.6694, 0]], "relaxed_in": "r²SCAN0", "starting_structure": "a measured one from the Crystallography Open Database", "before_relaxation": {"space_group": "I4/mcm", "cell": {"a": 8.064, "c": 6.833}, "sites": [["Tl", "4a", 0, 0, 0.25], ["In", "4b", 0, 0.5, 0.25], ["Se", "8h", 0.174, 0.674, 0]]}}, "values": {"volume_Å3_per_atom": 28.63, "density_g_per_cm3": 6.92, "formation_energy_eV_per_atom": -0.747, "band_gap_eV": 2.09, "least_direct_gap_eV": 2.09, "magnetic_order": "none"}, "measured": ["Measured at an unlisted temperature: a = 8.064 Å and c = 6.833 Å (Banys et al., Materials Letters 9, 269, 1990; COD 1537727). The relaxed volume is 3.1% larger. In the measured cell, the relaxed fractional coordinates put every atom within 0.06 Å of its measured place."], "notes_on_the_results": {"notes": ["Relaxed TlInSe₂: space group I4/mcm, 8 atoms in the primitive cell, 28.63 Å³ per atom, 6.92 g/cm³", "Neighbours: Tl has 2 Tl at 3.44 Å and 8 Se at 3.49 Å [TlSe₈ square antiprism]. In has 4 Se at 2.60 Å [InSe₄ tetrahedron, angles 97 to 116°]. Se has 2 In at 2.60 Å (83° apart) and 4 Tl at 3.49 Å. The shortest In–In distance is 3.44 Å.", "Formation energy: −0.747 eV per atom, from hcp Tl (space group P6_3/mmc), tetragonal In (space group I4/mmm) and trigonal Se (space group P3_121).", "Magnetism: no moments.", "r²SCAN had relaxed the crystal to 28.85 Å³ per atom.", "Band gap (r²SCAN0): 2.09 eV, direct, at the zone-boundary point k = (1, 0, 0). Spin–orbit coupling, which is left out, may narrow this gap. In our tests on 202 insulators with thallium, pooled over methods from PBE and r²SCAN to hybrids and G₀W₀, it took 0.15 eV off the gap in the median, and up to 1.0. On this structure r²SCAN's gap is 1.03 eV, and direct. Here k is in the reciprocal axes of the conventional cell."]}, "run_times": {"this_calculation": ["r²SCAN single point, 3 runs (8 atoms): from 10 s (3×3×3 k-mesh) to 18 s (45 k-points, spin-polarised) on 4 vCPUs, summing to 41 s.", "r²SCAN relaxation, 2 runs (8 atoms, 6 steps): 27 s (45 k-points) and 71 s (192 k-points) on 4 vCPUs (Intel Xeon).", "r²SCAN0 relaxation (8 atoms, 3×3×3 k-mesh, 4 steps): 89 s on 16 vCPUs (Intel Xeon).", "r²SCAN single point with band energies, 2 runs (8 atoms, 45 k-points): 10 s (bands at 34 k-points) and 10 s (bands at 3 k-points) on 4 vCPUs.", "r²SCAN0 single point (8 atoms, 4×4×4 k-mesh): 19 s on 16 vCPUs (AMD EPYC).", "Together these used 39 vCPU-minutes."]}}